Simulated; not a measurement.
{"formula": "Cu3Au", "space_group": "Pm-3m", "property": "Seebeck coefficient against doping and temperature", "of": {"carriers": "electrons"}, "method": {"name": "Boltzmann equation at a constant relaxation time, on r²SCAN's bands with spin–orbit coupling", "program": "The DFT code and BoltzTraP2 26.3.1", "known_error": "In our tests on six undoped semimetals at 300 K, it had the wrong sign in four, and missed the measured coefficients by 9 to 177 μV/K. In later tests with the DFT code on ScAs and WSi₂, whose bands overlap by over 1 eV, it had the right signs, and missed their small coefficients by up to 7 μV/K. Our only test on a doped crystal whose bands overlap by over 0.1 eV in r²SCAN was Cu₃SbSe₄, which is really a semiconductor, and there it missed measured coefficients by up to 340 μV/K."}, "notes": ["Each mass is that of one parabolic band with as many electrons and the same conductivity or Seebeck coefficient. Those are of the electrons alone, and count the undoped crystal's own among them.", "While one sign of carrier conducts, the coefficient depends on how the relaxation time changes with energy, and not on its length. The second set of values has scattering in proportion to the density of states, which in doped crystals missed measurements by more, nearly always falling short, and sometimes had the wrong sign. Among undoped semimetals it had the measured sign in CoSi, NbP, NbAs, TaAs and ScAs, but on r²SCAN's bands not in Fe₂VAl.", "Doping only moves the Fermi level in the static crystal's bands, which is crude at 10²¹ per cm³. Phonon drag and polarons are left out, and whether the crystal can be so doped or so heated isn't calculated."], "caution": "Some of these results are doubtful; see the notes after them.", "structure": {"cell": {"a": 3.734}, "sites": [["Cu", "3c", 0, 0.5, 0.5], ["Au", "1a", 0, 0, 0]], "relaxed_in": "r²SCAN", "starting_structure": "a measured one from the Crystallography Open Database"}, "values": {"seebeck_coefficient_microvolt_per_K": null}, "ground_state": {"method": "r²SCAN", "program": "dft", "energy_above_hull_meV_per_atom": 0, "magnetic_order": "none"}, "notes_on_the_results": {"notes": ["The interpolation misses further points by about 18 meV, which is more than our check allows. So the figures are only a guide, and aren't counted as this crystal's values.", "The undoped crystal's own electrons and holes change the coefficient by 10 μV/K or more up to 10²¹ per cm³ at 300 K, up to 10²¹ at 600 K and up to 10²¹ at 900 K, and the second set's often at heavier doping and lower temperature too. Those values hang on the overlap, and on giving electrons and holes the same relaxation time. r²SCAN can close a real gap.", "The bands have an overlap of 1.94 eV, against an overlap of 2.40 eV without spin–orbit coupling. A narrow gap or an overlap can change much with the method, and these results with it.", "Within 0.3 eV of their bottom, the conduction bands have minima at R (one valley, shared by 2 bands). Valleys with a barrier of under 15 meV between them count as one.", "BoltzTraP2 interpolated the bands from 690 k-points that symmetry leaves distinct, and misses further points in and around the overlap by about 18 meV.", "If the real crystal has a gap, even HSE06 may leave it too narrow or closed, since the structure was relaxed without one, which can move the bonds that set it.", "The undoped values hang on the overlap, and the coefficient above all on the assumption that electrons and holes have the same relaxation time.", "The highest power factor is sought among the dopings of 10¹⁷ to 10²¹ per cm³ that give the coefficient the carriers' own sign, and leave the Fermi level within 0.5 eV of the overlap. At 300, 600 and 900 K it is still rising at one of those limits. At 300, 600 and 900 K its coefficient is under 100 μV/K in size, so the carriers' own conduction of heat would leave a poor thermoelectric."]}, "run_times": {"this_property": ["r²SCAN+SOC single point with band energies (4 atoms, 11×11×11 k-mesh, bands at 40 k-points): 13 s on 4 vCPUs (AMD EPYC).", "r²SCAN+SOC single point with band energies, 3 runs (4 atoms, 11×11×11 k-mesh): from 9 s (bands at 179 k-points) to 10 s (bands at 251 k-points) on 16 vCPUs (AMD EPYC), summing to 28 s.", "BoltzTraP2, band interpolation and Boltzmann transport (4 atoms, 12 bands, 690 irreducible k-points): 36 s on 4 vCPUs (Intel Xeon).", "BoltzTraP2, band interpolation and search for valleys (4 atoms, 12 bands, 690 irreducible k-points): 30 s on 4 vCPUs (Intel Xeon).", "Together these used 13 vCPU-minutes."]}}